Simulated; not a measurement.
{"formula": "Cu6TaNbSe8", "space_group": "F-43m", "property": "band gap", "method": {"name": "HSE06, without phonons or spin–orbit coupling, but for the values that name the coupling", "program": "dft", "known_error": "In our tests on nine compounds of Cu with an early transition metal, HSE06 was usually too wide, by 0.3 eV on average, and in two such oxides of Ag it was within 0.25."}, "notes": ["Whether the gap is direct is left open, since the calculated cell is nearly 8 copies of a smaller one, whose bands it folds together.", "The change that spin–orbit coupling makes to the gap is from HSE06 made self-consistent with it."], "structure": {"cell": {"a": 11.33}, "sites": [["Cu", "24f", 0.2503, 0, 0], ["Ta", "4a", 0, 0, 0], ["Nb", "4b", 0.5, 0.5, 0.5], ["Se", "16e", 0.1245, 0.1245, 0.1245], ["Se", "16e", 0.6247, 0.6247, 0.6247]], "relaxed_in": "r²SCAN", "starting_structure": "a calculated one from the Materials Project"}, "values": {"band_gap_eV": 2.3, "gap_type": null, "least_direct_gap_eV": null, "band_gap_with_spin_orbit_eV": 2.26}, "ground_state": {"method": "r²SCAN", "program": "dft", "energy_above_hull_meV_per_atom": 0, "band_gap_eV": 1.63, "band_gap_with_spin_orbit_eV": 1.61, "magnetic_order": "none"}, "run_times": {"this_property": ["HSE06 single point with band energies (16 atoms, 3×3×3 k-mesh, bands at 3 k-points): 64 s on 16 vCPUs (AMD EPYC).", "HSE06 single point (16 atoms, 2×2×2 k-mesh): 11 s on 16 vCPUs (AMD EPYC).", "HSE06+SOC single point (16 atoms, 2×2×2 k-mesh): 56 s on 16 vCPUs (AMD EPYC).", "Together these used 35 vCPU-minutes."]}}